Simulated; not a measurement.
{"formula": "BaSi2", "space_group": "Pnma", "property": "relaxed structure and formation energy", "method": {"name": "r²SCAN", "program": "dft", "known_error": "On alloys and other crystals with few anions or none in our tests, it missed measured formation enthalpies by 0.05 eV per atom and volumes by 1.5% on average."}, "notes": ["The hull is built from a list of measured and predicted phases of these elements, in the same method. Most of those were relaxed by a learned potential and then loosely by DFT, which in a few left the potential's cell as it was.", "A label such as Ba1 counts that element's sites, in the structure's order.", "The formation energy is relative to bcc Ba and diamond Si."], "caution": "Some of these results are doubtful; see the notes after them.", "values": {"formation_energy_eV_per_atom": -0.456, "energy_above_hull_meV_per_atom": 0, "cohesive_energy_eV_per_atom": 4.25, "band_gap_eV": 1.03, "gap_is_direct": false, "least_direct_gap_eV": 1.15, "density_g_per_cm3": 3.63, "volume_Å3_per_atom": 29.49, "magnetic_order": "none", "dimensions_of_bonding": 3, "is_polar": false, "nearest_neighbours_Å": {"Si–Si": 2.38, "Ba–Si": 3.39}, "neighbours": {"Ba1": "9 Si at 3.39 to 3.64 Å", "Ba2": "11 Si at 3.45 to 3.86 Å [2 more Si at 4.62 Å]", "Si1": "3 Si (2 at 2.38 and 1 at 2.42 Å) and 5 Ba at 3.39 to 3.59 Å", "Si2": "3 Si (2 at 2.40 and 1 at 2.42 Å) and 5 Ba at 3.39 to 3.86 Å [2 more Ba at 4.62 Å]", "Si3": "3 Si (1 at 2.38, 1 at 2.39 and 1 at 2.40 Å) and 5 Ba at 3.45 to 3.55 Å"}, "lowest_mixture_of_other_formulas": [{"formula": "Ba3Si5", "space_group": "Cmcm", "share_of_atoms": 0.889, "formation_energy_eV_per_atom": -0.479, "structure_is_by_analogy": true}, {"formula": "Si", "share_of_atoms": 0.111}], "energy_above_that_mixture_meV_per_atom": -30}, "measured": ["The calculation began from the structure of COD 1527587 (Janzon et al., Zeitschrift für anorganische und allgemeine Chemie 372, 87, 1970).", "The measured enthalpy of formation is −0.484 ± 0.036 eV per atom, by Knudsen effusion, taken here to be of the form with space group Pnma (Balducci et al., Intermetallics, 2008). A value from equilibria is for the temperatures at which they were measured, unless it has been carried over to 298 K.", "The measured bulk modulus is 27.9 GPa (quoted by Wang et al., Physical Review B, 2015).", "The measured longitudinal speed of sound is 4.1 km/s (quoted by Deng et al., Thin Solid Films, 2018).", "The measured thermal conductivity of the lattice is 1.6 W/(m K), at room temperature, on a polycrystal (quoted by Knoop, thesis, 2022).", "The measured electron affinity is 3.2 eV (quoted by Du et al., Journal of Applied Physics, 2014).", "A measured enthalpy of formation is usually for about 298 K, and from the elements in their standard states. It includes zero-point motion and the heat that the compound and its elements take up from 0 K, which a calculated formation energy leaves out.", "Measured: band gap 1.3 eV (orthorhombic BaSi2 type, 300 K, indirect).", "Measured: band gap 1.3 eV.", "Measured: band gap 1.3 eV (orthorhombic, BaSi2 type, 300 K, indirect; one of two listed values).", "Measured: density 3.54 g/cm³ (orthorhombic BaSi2 type).", "Measured: density 3.68 g/cm³ (orthorhombic BaSi2 type).", "Measured: formation enthalpy -36.6 kcal/mol (298 K).", "Measured: formation enthalpy -36.6 kcal/mol, or -0.529 eV/atom (298 K).", "Measured on BaSi2 (Pnma): smallest direct gap 1.39 eV (film, 500 nm, 295 K, direct absorption edge from photocurrent spectrum).", "Measured: volume 29.03 Å³/atom (diffraction)."], "structure": {"cell": {"a": 9.021, "b": 6.762, "c": 11.601}, "sites": [["Ba", "4c", 0.0141, 0.25, 0.1923], ["Ba", "4c", 0.3418, 0.25, 0.9048], ["Si", "4c", 0.1981, 0.25, 0.4666], ["Si", "4c", 0.4141, 0.25, 0.5897], ["Si", "8d", 0.1947, 0.0734, 0.6445]], "relaxed_in": "r²SCAN", "before_relaxation": {"source": "a measured one from the Crystallography Open Database", "space_group": "Pnma", "cell": {"a": 8.92, "b": 6.75, "c": 11.57}, "sites": [["Ba", "4c", 0.014, 0.25, 0.194], ["Ba", "4c", 0.393, 0.25, 0.905], ["Si", "4c", 0.205, 0.25, 0.469], ["Si", "4c", 0.424, 0.25, 0.591], ["Si", "8d", 0.19, 0.078, 0.647]]}}, "notes_on_the_results": {"notes": ["DFT reaches this structure both by itself and after a learned potential has taken the relaxation's first steps. No distortion of lower symmetry was looked for, except any that an order of spins or orbitals brings, so the crystal may be unstable against one.", "The crystal's relaxation moved far from the starting structure.", "Another structure of this formula, one from the Materials Project in space group P4_332, lies 21 meV per atom above the crystal.", "The relaxed crystal is itself among the listed phases, one from the Materials Project, and the Materials Project or the COD lists a sample in its space group.", "No moments survive from a start with parallel spins.", "The band gap is indirect, from a point near k = (0, 0.31, 0) to the zone-boundary point k = (0, 0.5, 0.5). The least direct gap lies at a point near k = (0, 0.4, 0). Here k is in the reciprocal axes of the conventional cell.", "At its size, the gap in r²SCAN is typically 20 to 40% too narrow, by our tests, and can be under half the real one."]}, "run_times": {"relaxation_and_ground_state": ["The learned potential PET-MAD, first guess at the structure, which DFT may not use (24 atoms): 16 s on 4 vCPUs (Intel Xeon).", "r²SCAN single point, 2 runs (24 atoms, 18 k-points, spin-polarised): 81 to 89 s each on 4 vCPUs (AMD EPYC).", "r²SCAN single point (24 atoms, 60 k-points): 5 s on 16 vCPUs (AMD EPYC).", "r²SCAN relaxation, 2 runs (24 atoms): 18 s (12 k-points, 7 steps) and 27 s (36 k-points, 6 steps) on 16 vCPUs (AMD EPYC).", "r²SCAN single point with band energies, 2 runs (24 atoms, 18 k-points): 8 s (bands at 21 k-points) and 12 s (bands at 46 k-points) on 16 vCPUs (AMD EPYC).", "r²SCAN single point with band energies (24 atoms, 18 k-points, bands at 6 k-points): 25 s on 4 vCPUs (AMD EPYC).", "Together these used 33 vCPU-minutes."]}}